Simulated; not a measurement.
{"formula": "HfMn6Al6", "space_group": "Imm2", "property": "plasma frequency and Fermi velocity", "method": {"name": "r²SCAN", "program": "The DFT code and BoltzTraP2 26.3.1", "known_error": "In our tests on 28 metals, its plasma frequencies missed the measured ones by 13% in the median and were mostly too high, most of all in the magnets Fe and FeSn, at 1.7 and 2.6 times the measured."}, "notes": ["BoltzTraP2 interpolated the bands from 4477 irreducible k-points. The sums over the Fermi surface are at 300 K, without spin–orbit coupling. The plasma frequency is Drude's, unscreened. All electrons are taken to have one mean free path λ, which isn't calculated. Correlations that make electrons heavier are left out.", "These are the figures of the magnetic order that is given, and can change much with that order.", "The remaining notes are on the crystal's structure and ground state.", "r²SCAN can give a metal moments that are too large, or that the real one lacks, and can choose the wrong order."], "structure": {"cell": {"a": 8.613, "b": 8.839, "c": 5.048}, "sites": [["Hf", "2a", 0, 0, 0], ["Mn", "4c", 0.2363, 0, 0.4982], ["Mn", "8e", 0.2487, 0.254, 0.7652], ["Al", "4c", 0.3409, 0, 0.9826], ["Al", "4d", 0, 0.1824, 0.5144], ["Al", "4d", 0, 0.3479, 0.0287]], "relaxed_in": "r²SCAN", "starting_structure": "a calculated one from the Alexandria database"}, "values": {"plasma_frequency_eV": 1.77, "rms_fermi_velocity_1e5_m_per_s": 2.24, "resistivity_times_mean_free_path_1e-16_ohm_m2": 38.2, "lowest_plasma_frequency_eV": 1.5, "highest_plasma_frequency_eV": 2.04, "resistivity_times_mean_free_path_along_best_axis_1e-16_ohm_m2": 30.1, "resistivity_times_mean_free_path_along_worst_axis_1e-16_ohm_m2": 50.2}, "ground_state": {"method": "r²SCAN", "program": "dft", "energy_above_hull_meV_per_atom": 66, "magnetic_order": "antiferromagnetic"}, "notes_on_the_results": {"notes": ["The plasma frequency is 2.04 eV along a, 1.72 along b and 1.50 along c, with a root mean square of 1.77. On their own k-mesh, these sums have 0.35 states per eV and atom at the Fermi level.", "The resistivity times λ is 30.1 × 10⁻¹⁶ Ω m² along a, 39.3 along b and 50.2 along c, with a harmonic mean of 38.2.", "The remaining notes are on the crystal's structure and ground state.", "The crystal's relaxation began in space group Immm with 13 atoms in the primitive cell, and didn't keep that symmetry."]}, "run_times": {"this_property": ["r²SCAN single point with band energies, 27 runs (26 atoms, 224 k-points, spin-polarised): from 91 s (bands at 48 k-points) to 8.2 min (bands at 373 k-points) on 16 vCPUs, summing to 2.4 h.", "BoltzTraP2, band interpolation and Boltzmann transport, 5 runs (26 atoms, 18 bands): from 3 s (48 irreducible k-points) to 19 s (1,664 irreducible k-points) on 4 vCPUs (AMD EPYC), summing to 37 s.", "BoltzTraP2, band interpolation and Boltzmann transport (26 atoms, 18 bands, 4,477 irreducible k-points): 1.9 min on 32 vCPUs (AMD EPYC).", "Together these used 39 vCPU-hours."]}}